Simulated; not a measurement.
{"formula": "NiRuPt2", "space_group": "Pmmm", "property": "electric field gradients and quadrupole couplings", "method": {"name": "r²SCAN", "program": "our DFT code", "known_error": "These runs use our DFT code's usual PAW data, as the ground state did."}, "notes": ["The gradients are for atoms at rest. Vzz is the tensor's principal value of largest size. A coupling is the size of eQVzz/h, for the isotope's tabulated quadrupole moment Q (Stone, IAEA, INDC(NDS)-0833, 2021).", "Spin–orbit coupling is left out, which can move the gradients at and beside Pt. In our tests it moved some heavy elements' by next to nothing, and Bi's in Bi₂Se₃ by over half.", "We haven't compared a gradient at Pt with measurement, so the known error doesn't cover it.", "The remaining notes are on the crystal's structure and ground state.", "The magnetic orders were compared without spin–orbit coupling, which is strong on Ru, and can change which is lowest.", "r²SCAN can give a metal moments that are too large, or that the real one lacks, and can choose the wrong order."], "caution": "Some of these results are doubtful; see the notes after them.", "structure": {"cell": {"a": 2.71, "b": 3.818, "c": 5.357}, "sites": [["Ni", "1a", 0, 0, 0], ["Ru", "1c", 0, 0, 0.5], ["Pt", "2t", 0.5, 0.5, 0.2476]], "relaxed_in": "r²SCAN", "starting_structure": "a calculated one from the Alexandria database"}, "values": {"sites": {"Ni": {"Vzz_1e21_V_per_m2": -1.43, "asymmetry": 0.01, "isotope": "61Ni", "quadrupole_coupling_size_MHz": 5.59, "highest_NQR_line_MHz": 2.8}, "Ru": {"Vzz_1e21_V_per_m2": 1.96, "asymmetry": 0.23, "isotope": "101Ru", "quadrupole_coupling_size_MHz": 21.8, "highest_NQR_line_MHz": 6.46}, "Pt": {"Vzz_1e21_V_per_m2": 4.84, "asymmetry": 0.02, "Vzz_axis": "at 90° to its shortest bond (to Pt)"}}}, "ground_state": {"method": "r²SCAN", "program": "our DFT code", "energy_above_hull_meV_per_atom": 83, "magnetic_order": "antiferromagnetic"}, "notes_on_the_results": {"notes": ["Among the atoms of Pt, Vzz lies along 2 different directions.", "By Löwdin's projections in our DFT code, Pt's d orbitals hold 8.89 electrons, and dxy + dx²−y² − (dxz + dyz)/2 − dz² is −0.02, with z along the axis of Vzz. These counts move charge from anions to cations, so they compare only between sites with like neighbours, and to about 0.03 electron. A positive imbalance makes Vzz more positive, but uneven p orbitals, which aren't counted, often outweigh it.", "The gradient at Pt is what is left of large parts that cancel.", "The gradient at Ni is less sure than the known error says. In our repeats of gradients over 0.3 × 10²¹ V/m² that passed our other checks, our DFT code's and VASP's sizes differed by over a quarter at 17 of 48 sites of Ni, against 4% of the sites of most other elements.", "At Ni and Ru, a coarser mesh of k-points may change the gradient by up to a quarter, or by 0.04 × 10²¹ V/m² where it is small.", "The gradients are those of the magnetic state, whose order, uneven filling of the orbitals or slight distortion can give a site a gradient or an asymmetry that the structure's symmetry forbids. Where it makes a site's atoms differ, the largest is given. Vzz runs from −2.39 to +4.84 at Pt. An NQR line leaves out the hyperfine field of that order, which would split it."]}, "run_times": {"this_property": ["Our DFT code, r²SCAN single point with electric field gradients (16 atoms, 840 k-points, spin-polarised): 2.1 min on 16 vCPUs (Intel Xeon).", "Our DFT code, r²SCAN single point with electric field gradients on a coarser k-mesh as a check (16 atoms, 420 k-points, spin-polarised): 1.7 min on 16 vCPUs (Intel Xeon).", "Our DFT code, r²SCAN single point (16 atoms, 924 k-points, spin-polarised): 3.2 min on 16 vCPUs (Intel Xeon).", "Together these used 1.9 vCPU-hours."]}}